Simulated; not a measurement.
{"formula": "Ti2Fe3Sn2", "space_group": "R3m", "property": "electric field gradients and quadrupole couplings", "method": {"name": "r²SCAN", "program": "dft", "known_error": "In our tests on 74 crystals, none a known magnet or with a U, 83 quadrupole couplings lay typically 10% from the measured ones, but small ones can be far off, and in four salts with nearly degenerate d orbitals Fe's Mössbauer splittings were mostly 1.6 to 3 times too large."}, "notes": ["The gradients are for atoms at rest. Vzz is the tensor's principal value of largest size. A coupling is the size of eQVzz/h, for the isotope's tabulated quadrupole moment Q (Stone, IAEA, INDC(NDS)-0833, 2021). A site's number counts its element's sites in the structure's order.", "Spin–orbit coupling is left out, which can move the gradients at and beside Sn. In our tests it moved some heavy elements' by next to nothing, and Bi's in Bi₂Se₃ by over half.", "The gradients are those of the magnetic state, whose order, uneven filling of the orbitals or slight distortion can give a site a gradient or an asymmetry that the structure's symmetry forbids. Where it makes a site's atoms differ, the largest is given. An NQR line leaves out the hyperfine field of that order, which would split it.", "The remaining notes are on the crystal's structure and ground state.", "r²SCAN puts the magnetic metals Cr, Fe and Co too low in energy beside many of their compounds, so one that has been made can seem unstable, most of all where that element is among its competing phases.", "r²SCAN can give a metal moments that are too large, or that the real one lacks, and can choose the wrong order."], "structure": {"cell": {"a": 4.34, "c": 21.06}, "sites": [["Ti", "3a", 0, 0, 0], ["Ti", "3a", 0, 0, 0.4959], ["Fe", "3a", 0, 0, 0.1301], ["Fe", "3a", 0, 0, 0.6226], ["Fe", "3a", 0, 0, 0.872], ["Sn", "3a", 0, 0, 0.2549], ["Sn", "3a", 0, 0, 0.7453]], "relaxed_in": "r²SCAN", "starting_structure": "a calculated one from the Open Quantum Materials Database"}, "values": {"sites": {"Ti1": {"Vzz_1e21_V_per_m2": -3.38, "asymmetry": 0.0, "Vzz_axis": "along c (towards a neighbouring Fe)", "isotope": "49Ti", "quadrupole_coupling_size_MHz": 20.2, "highest_NQR_line_MHz": 4.33}, "Ti2": {"Vzz_1e21_V_per_m2": 4.36, "asymmetry": 0.0, "Vzz_axis": "along c (towards a neighbouring Fe)", "isotope": "49Ti", "quadrupole_coupling_size_MHz": 26.1, "highest_NQR_line_MHz": 5.59}, "Fe1": {"Vzz_1e21_V_per_m2": -3.27, "asymmetry": 0.0}, "Fe2": {"Vzz_1e21_V_per_m2": -0.5, "asymmetry": 0.0}, "Fe3": {"Vzz_1e21_V_per_m2": -0.62, "asymmetry": 0.0}, "Sn1": {"Vzz_1e21_V_per_m2": 1.32, "asymmetry": 0.0}, "Sn2": {"Vzz_1e21_V_per_m2": -5.34, "asymmetry": 0.0}}}, "ground_state": {"method": "r²SCAN", "program": "dft", "energy_above_hull_meV_per_atom": 85, "magnetic_order": "antiferromagnetic"}, "notes_on_the_results": {"notes": ["At Fe1, Fe2, Fe3, Sn1 and Sn2, a coarser mesh of k-points may change the gradient by up to a quarter, or by 0.04 × 10²¹ V/m² where it is small."]}, "run_times": {"this_property": ["r²SCAN single point with electric field gradients, 2 runs (14 atoms, spin-polarised): 22 s (432 k-points) and 57 s (1,024 k-points) on 16 vCPUs (AMD EPYC)."]}}